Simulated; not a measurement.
{"formula": "Sr2IO6", "space_group": "P4/mnc", "property": "electric field gradients and quadrupole couplings", "method": {"name": "r²SCAN", "program": "dft", "known_error": "In our tests on 74 crystals, none a known magnet or with a U, 83 quadrupole couplings lay typically 10% from the measured ones, but small ones can be far off, and in four salts with nearly degenerate d orbitals Fe's Mössbauer splittings were mostly 1.6 to 3 times too large."}, "notes": ["The gradients are for atoms at rest. Vzz is the tensor's principal value of largest size. A coupling is the size of eQVzz/h, for the isotope's tabulated quadrupole moment Q (Stone, IAEA, INDC(NDS)-0833, 2021). A site's number counts its element's sites in the structure's order.", "Spin–orbit coupling is left out, which can move the gradients at and beside I. In our tests it moved some heavy elements' by next to nothing, and Bi's in Bi₂Se₃ by over half.", "The gradients are those of the magnetic state, whose order, uneven filling of the orbitals or slight distortion can give a site a gradient or an asymmetry that the structure's symmetry forbids. Where it makes a site's atoms differ, the largest is given. An NQR line leaves out the hyperfine field of that order, which would split it.", "The remaining notes are on the crystal's structure and ground state.", "Without a U, r²SCAN can turn an insulating oxide or halide with moments into a metal.", "r²SCAN can give a metal moments that are too large, or that the real one lacks, and can choose the wrong order."], "caution": "Some of these results are doubtful; see the notes after them.", "structure": {"cell": {"a": 5.574, "c": 8.597}, "sites": [["Sr", "4d", 0, 0.5, 0.25], ["I", "2a", 0, 0, 0], ["O", "4e", 0, 0, 0.2184], ["O", "8h", 0.1637, 0.2918, 0]], "relaxed_in": "r²SCAN", "starting_structure": "a calculated one from the Alexandria database"}, "values": {"sites": {"Sr": {"Vzz_1e21_V_per_m2": 7.67, "asymmetry": 0.4, "isotope": "87Sr", "quadrupole_coupling_size_MHz": 56.6, "highest_NQR_line_MHz": 9.31}, "I": {"Vzz_1e21_V_per_m2": -3.28, "asymmetry": 0.0, "Vzz_axis": "along c (towards a neighbouring O)", "isotope": "127I", "quadrupole_coupling_size_MHz": 54.6, "highest_NQR_line_MHz": 16.4}, "O1": {"Vzz_1e21_V_per_m2": 12.6, "asymmetry": 0.0, "isotope": "17O", "quadrupole_coupling_size_MHz": 7.8, "highest_NQR_line_MHz": 2.34}, "O2": {"Vzz_1e21_V_per_m2": -10.1, "asymmetry": 0.77, "isotope": "17O", "quadrupole_coupling_size_MHz": 6.23, "highest_NQR_line_MHz": 1.71}}}, "ground_state": {"method": "r²SCAN", "program": "dft", "energy_above_hull_meV_per_atom": 139, "magnetic_order": "ferromagnetic", "kind_of_order_is_decided_in_this_method": false}, "notes_on_the_results": {"notes": ["By Löwdin's projections, I's p orbital along the axis of Vzz holds 0.84 electrons, and the two across it 0.82 each on average. These counts move charge from anions to cations, so they compare only between sites with like neighbours, and to about 0.03 electron. In our tests an imbalance of under 0.2 electron followed the gradient poorly.", "At Sr, O1 and O2, a coarser mesh of k-points may change the gradient by up to a quarter, or by 0.04 × 10²¹ V/m² where it is small.", "The remaining notes are on the crystal's structure and ground state.", "The magnetic order is undecided, since the lowest states are too close to rank with confidence."]}, "run_times": {"this_property": ["r²SCAN single point with electric field gradients, 2 runs (18 atoms, spin-polarised): 14 s (384 k-points) and 25 s (720 k-points) on 16 vCPUs (AMD EPYC).", "r²SCAN single point (18 atoms, 392 k-points, spin-polarised): 38 s on 16 vCPUs (AMD EPYC).", "Together these used 21 vCPU-minutes."]}}